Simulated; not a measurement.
{"formula": "PtSiS", "space_group": "Pbca", "property": "spin–orbit splittings at the band edges", "method": {"name": "r²SCAN with spin–orbit coupling", "program": "dft", "known_error": "In our tests on 11 semiconductors with no atom heavier than tellurium, r²SCAN's split-off energies were typically 5% under the measured ones (in Carrier and Wei, arXiv:cond-mat/0403409), while its gaps are usually too narrow, and its spin splittings have had only one test against measurement (Sakano et al., arXiv:1205.3005)."}, "notes": ["The bands, and so the gap, were made self-consistent with spin–orbit coupling, with no atom moved.", "The crystal has an inversion, which with time reversal keeps every level twofold, so no band's spins are split.", "Coordinates of k are in the reciprocal axes of the conventional cell.", "The remaining notes are on the crystal's structure and ground state.", "The gap in r²SCAN is typically 20 to 30% too narrow, by our tests."], "values": {"r²SCAN_gap_without_the_coupling_eV": 1.39, "r²SCAN_gap_with_the_coupling_eV": 1.43, "valence_top_at": "near k = (0.46, 0, 0)", "conduction_bottom_at": "near k = (0.4, 0.32, 0.01)", "valence_spin_splitting_meV": 0, "valence_spin_splitting_coefficient_α_eV_Å": 0, "conduction_spin_splitting_meV": 0, "conduction_spin_splitting_coefficient_α_eV_Å": 0}, "structure": {"cell": {"a": 5.802, "b": 5.831, "c": 11.79}, "sites": [["Pt", "8c", 0.0131, 0.1977, 0.1216], ["Si", "8c", 0.1112, 0.6821, 0.5686], ["S", "8c", 0.1127, 0.0998, 0.3251]], "relaxed_in": "r²SCAN", "starting_structure": "a guess, made by putting other elements into another crystal's structure, and relaxing or resizing it with learned potentials"}, "ground_state": {"method": "r²SCAN", "program": "dft", "energy_above_hull_meV_per_atom": 5, "magnetic_order": "none"}, "notes_on_the_results": {"notes": ["Without the coupling, neither edge is a threefold level that lies clear of the other bands, so no split-off energy is given.", "The remaining notes are on the crystal's structure and ground state.", "The crystal lies 5 meV per atom above another structure of this formula, one built by analogy with a form of PtGeS, in space group Pca2_1."]}, "run_times": {"this_property": ["r²SCAN+SOC single point with band energies (24 atoms, 24 k-points, with a search for the band edges over many further k-points): 17 s on 16 vCPUs (AMD EPYC)."]}}